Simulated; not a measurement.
{"formula": "NaPbIF2", "space_group": "Cmcm", "property": "effective masses", "method": {"name": "r²SCAN without spin–orbit coupling or phonons, as the bare bands' conductivity masses, averaged over each edge's carriers at 300 K", "program": "The DFT code and BoltzTraP2 26.3.1", "known_error": "Without spin–orbit coupling, masses in compounds of Tl, Pb, Bi, Po or At can be far off, and in our tests on two lead chalcogenides were about four times the measured ones or more."}, "notes": ["A carrier's mass is the harmonic mean over directions.", "The distance to the next band is the least at one k-point, among the states within 0.1 eV of the edge.", "Spin–orbit coupling on its heavy atoms can change the masses markedly.", "Spin–orbit coupling splits a degenerate valence top, and can make the holes' density-of-states mass lighter.", "Values are capped at 50 mₑ. A heavier mass is only rough, and the interpolation's noise can make it far too light.", "Coordinates of k are in the reciprocal axes of the conventional cell.", "The remaining notes are on the crystal's structure and ground state.", "Without spin–orbit coupling, the gap in r²SCAN of a halide of Tl or Pb is typically about 10% too narrow.", "With spin–orbit coupling a gap in r²SCAN is usually too narrow, so it needn't be nearer the real one than the gap without."], "structure": {"cell": {"a": 5.915, "b": 13.029, "c": 5.814}, "sites": [["Na", "4c", 0, 0.0685, 0.25], ["Pb", "4c", 0, 0.3984, 0.25], ["I", "4c", 0, 0.756, 0.25], ["F", "8e", 0.2604, 0, 0]], "relaxed_in": "r²SCAN", "starting_structure": "a calculated one from the Open Quantum Materials Database"}, "values": {"electron_mass_mₑ": 0.77, "electron_masses_by_direction_mₑ": {"along c": 0.51, "along a": 0.77, "along b": 1.6}, "electron_density_of_states_mass_mₑ": 0.86, "effective_density_of_conduction_states_at_300_K_per_cm3": 2e+19, "conduction_bottom_at": "zone-boundary point k = (0, 1, 0)", "distance_to_the_next_conduction_band_eV": 0.64, "hole_mass_mₑ": 0.83, "hole_masses_by_direction_mₑ": {"along a": 0.49, "along c": 0.64, "along b": "over 50"}, "hole_density_of_states_mass_mₑ": 5.0, "effective_density_of_valence_states_at_300_K_per_cm3": 2.8e+20, "valence_top_at": "zone-boundary point k = (0.5, 0.5, 0.5)", "distance_to_the_next_valence_band_eV": 0.0}, "ground_state": {"method": "r²SCAN", "program": "dft", "energy_above_hull_meV_per_atom": 0, "magnetic_order": "none"}, "notes_on_the_results": {"notes": ["Holes, whose edge lies at the zone-boundary point k = (0.5, 0.5, 0.5): 0.49 mₑ along a, 0.64 along c and over 86 along b, with a harmonic mean of 0.83. Their density-of-states mass, with all bands and valleys, is 4.98 mₑ. Two bands meet at the edge, to within 5 meV."]}, "run_times": {"this_property": ["r²SCAN single point with band energies, 2 runs (10 atoms, 48 k-points): 9 s (bands at 1 k-point) and 21 s (bands at 58 k-points) on 4 vCPUs (Intel Xeon).", "r²SCAN single point with band energies, 5 runs (10 atoms, 48 k-points): from 8 s (bands at 270 k-points) to 15 s (bands at 320 k-points) on 16 vCPUs (Intel Xeon), summing to 56 s.", "BoltzTraP2, band interpolation and Boltzmann transport (10 atoms, 3 bands, 802 irreducible k-points): 21 s on 4 vCPUs (Intel Xeon).", "Together these used 18 vCPU-minutes."]}}